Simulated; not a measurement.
{"formula": "Ba6SbB3S12", "space_group": "P2_1/c", "property": "relaxed structure and ground state", "method": {"name": "PBE", "program": "VASP 6.6.1", "in_general": "The crystal is relaxed with density functional theory in VASP, a plane-wave PAW code, using PBE, a GGA functional, with spin. DFT starts from a learned potential's guess (PET-MAD or PET-OMat) where that lies near the starting structure, and from the starting structure too where the guess goes far. A few collinear magnetic orders are tried wherever a moment survives, and the relaxation keeps the starting symmetry unless such an order lowers it. All this is at 0 K, for perfectly ordered crystals, without zero-point energy, spin–orbit coupling, a Hubbard U or long-range dispersion forces. VASP gives the energies, forces and stresses, and our own optimiser moves the atoms and the cell, with the stress corrected for the finite cutoff."}, "structure": {"cell": {"a": 13.053, "b": 21.254, "c": 8.561, "beta": 102.22}, "sites": [["Ba", "4e", 0.0128, 0.156, 0.362], ["Ba", "4e", 0.1086, 0.6325, 0.6651], ["Ba", "4e", 0.2621, 0.0818, 0.058], ["Ba", "4e", 0.2673, 0.0106, 0.5552], ["Ba", "4e", 0.3671, 0.6386, 0.4079], ["Ba", "4e", 0.4911, 0.6651, 0.9678], ["Sb", "4e", 0.2572, 0.2458, 0.2323], ["B", "4e", 0.0563, 0.0071, 0.7673], ["B", "4e", 0.2425, 0.7213, 0.028], ["B", "4e", 0.4725, 0.5302, 0.7344], ["S", "4e", 0.0792, 0.0163, 0.2444], ["S", "4e", 0.0932, 0.0855, 0.7089], ["S", "4e", 0.1037, 0.2046, 0.0357], ["S", "4e", 0.1492, 0.7311, 0.3922], ["S", "4e", 0.1621, 0.5476, 0.3486], ["S", "4e", 0.2226, 0.6365, 0.0331], ["S", "4e", 0.2615, 0.1507, 0.4092], ["S", "4e", 0.3388, 0.5557, 0.7344], ["S", "4e", 0.3589, 0.745, 0.657], ["S", "4e", 0.4009, 0.2061, 0.1133], ["S", "4e", 0.434, 0.4129, 0.3135], ["S", "4e", 0.4911, 0.5507, 0.2093]], "relaxed_in": "PBE", "starting_structure": "a measured one from the Crystallography Open Database", "before_relaxation": {"space_group": "P2_1/c", "cell": {"a": 12.925, "b": 21.139, "c": 8.419, "beta": 101.74}, "sites": [["Ba", "4e", 0.0126, 0.159, 0.3737], ["Ba", "4e", 0.1091, 0.6313, 0.6559], ["Ba", "4e", 0.2638, 0.0829, 0.0563], ["Ba", "4e", 0.2687, 0.0124, 0.5466], ["Ba", "4e", 0.3694, 0.6373, 0.403], ["Ba", "4e", 0.4865, 0.667, 0.9672], ["Sb", "4e", 0.2602, 0.2471, 0.2368], ["B", "4e", 0.0562, 0.0051, 0.7679], ["B", "4e", 0.2359, 0.7206, 0.0245], ["B", "4e", 0.4715, 0.5309, 0.734], ["S", "4e", 0.0785, 0.0196, 0.2357], ["S", "4e", 0.0914, 0.0843, 0.7092], ["S", "4e", 0.1116, 0.2049, 0.0375], ["S", "4e", 0.1332, 0.7378, 0.3924], ["S", "4e", 0.1647, 0.5492, 0.3426], ["S", "4e", 0.2311, 0.6351, 0.0287], ["S", "4e", 0.2633, 0.1532, 0.4149], ["S", "4e", 0.3364, 0.5559, 0.7263], ["S", "4e", 0.3461, 0.7396, 0.6566], ["S", "4e", 0.4083, 0.2063, 0.1268], ["S", "4e", 0.4335, 0.4127, 0.3144], ["S", "4e", 0.4939, 0.5497, 0.2012]]}}, "values": {"volume_Å3_per_atom": 26.38, "density_g_per_cm3": 3.9, "formation_energy_eV_per_atom": -1.422, "band_gap_eV": 2.56, "least_direct_gap_eV": 2.56, "magnetic_order": "none"}, "measured": ["The calculation began from the structure of COD 4342932 (Li et al., Inorganic Chemistry, 2015, doi:10.1021/acs.inorgchem.5b00189)."], "notes_on_the_results": {"notes": ["Relaxed Ba₆SbB₃S₁₂: space group P2_1/c, 88 atoms in the primitive cell, 26.38 Å³ per atom, 3.90 g/cm³", "Neighbours: Ba1 and Ba2 have 8 S at 3.13 to 3.47 Å [1 more S at 4.06 to 4.07 Å]. Ba3 and Ba6 have 9 S at 3.18 to 3.71 Å. Ba4 has 8 S at 3.18 to 3.39 Å. Ba5 has 9 S at 3.13 to 3.44 Å. Sb has 3 S (1 at 2.47, 1 at 2.49 and 1 at 2.52 Å) [SbS₃ trigonal pyramid]. B1, B2 and B3 have 3 S at 1.80 to 1.83 Å. S1, S2, S4, S9, S11 and S12 have 1 B at 1.80 to 1.83 Å and 4 Ba at 3.13 to 3.47 Å. S3, S7 and S10 have 1 Sb at 2.47 to 2.52 Å and 4 Ba at 3.18 to 3.67 Å. S5, S6 and S8 have 1 B at 1.82 to 1.83 Å and 5 Ba at 3.18 to 3.71 Å. The shortest Ba–B distance is 3.47 Å and Ba–Sb 3.80 Å.", "Formation energy: −1.422 eV per atom, from bcc Ba (space group Im-3m), rhombohedral Sb (space group R-3m), α-rhombohedral B (space group R-3m) and orthorhombic S₈ (space group Fddd).", "Magnetism: no moments survive from a start with parallel spins.", "Band gap (PBE): 2.56 eV, direct, at a point near k = (0.12, 0, −0.15). Here k is in the reciprocal axes of the conventional cell."]}, "run_times": {"this_calculation": ["The learned potential PET-MAD, first guess at the structure, which DFT may not use (88 atoms): 20 s on 4 vCPUs (AMD EPYC).", "VASP, PBE single point, 2 runs (88 atoms): 22 min (4 k-points, spin-polarised, light settings) and 37 min (12 k-points) on 32 vCPUs (AMD EPYC).", "The learned potential PET-OMat, finite-difference Hessian to precondition DFT's relaxation (88 atoms): 60 s on 4 vCPUs (AMD EPYC).", "VASP, PBE relaxation (88 atoms, 4 k-points, 6 steps): 78 min on 32 vCPUs (AMD EPYC).", "VASP, PBE single point with band energies (88 atoms, 6 k-points, bands at 91 k-points): 7.7 h on 32 vCPUs (AMD EPYC).", "Together these used 319 vCPU-hours."]}}